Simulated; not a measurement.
{"formula": "Zr4RuPd", "space_group": "Cmmm", "property": "orbital make-up of the electronic states", "method": {"name": "r²SCAN, with Löwdin's projections of the states", "program": "our DFT code", "known_error": "In our tests on 61 crystals, our DFT code and VASP agreed within 0.05 eV on a centre and 1 point on a share nine times in ten, but another choice of orbitals often changes a share by 10 to 60% of itself, and typically moves a centre by 0.1 eV, or by 0.3 for an early metal's d and 0.7 for a metal's p."}, "notes": ["Our DFT code projects the states on free atoms' orbitals, made orthogonal by Löwdin's method, and our own script averages over energy, so counts and shares are approximate.", "A shell's centre is the mean energy of the middle 80% of its filled states, over all its element's atoms, and its marks are the means around their 10% and 90% points. Its count includes its share of the bonds, so a formally empty shell has one too.", "Energies are from the Fermi level, and states are counted down to −12 eV, or −17 for Zr 4d. A shell may have gaps between its marks, so its centre is a mean and needn't be a level. Weight in a distant band can pull a mark far out, and the centre too.", "Densities of states are of both spins, and are converged to about 5%, except beside narrow peaks and in dips. Those at the Fermi level are averaged over about 0.1 eV, so beside a steep edge they take in its tail.", "The rest of the states lies in shells that aren't named, such as most elements' outer s, or in no orbital, as between the atoms. Most metals' empty p shells aren't projected on, so their neighbours' counts and shares take in part of that weight."], "values": {"filled_shells": {"Zr 4d": {"electrons_per_atom": 3.0, "centre_eV": -1.65, "lower_mark_eV": -3.9, "upper_mark_eV": -0.3}, "Ru 4d": {"electrons_per_atom": 7.4, "centre_eV": -2.28, "lower_mark_eV": -3.6, "upper_mark_eV": -1.0}, "Pd 4d": {"electrons_per_atom": 9.2, "centre_eV": -3.86, "lower_mark_eV": -4.4, "upper_mark_eV": -2.1}}, "states_at_the_fermi_level_per_eV_per_atom": 0.73, "mean_states_per_eV_per_atom_in_ranges_from_the_fermi_level": {"−1.5 to 0 eV": 1.03, "−0.3 to 0 eV": 1.06, "0 to 0.3 eV": 0.61, "0 to 1.5 eV": 0.75}, "shares_at_the_fermi_level_percent": {"Zr 4d": 65, "Ru 4d": 10, "Pd 4d": 8, "the rest": 17}, "states_at_the_fermi_level_per_eV_per_atom_of_its_element": {"Zr 4d": 0.72, "Ru 4d": 0.44, "Pd 4d": 0.35}}, "structure": {"cell": {"a": 4.683, "b": 10.728, "c": 4.665}, "sites": [["Zr", "4i", 0, 0.3445, 0], ["Zr", "4j", 0, 0.1527, 0.5], ["Ru", "2a", 0, 0, 0], ["Pd", "2c", 0.5, 0, 0.5]], "relaxed_in": "r²SCAN", "starting_structure": "a calculated one from the Open Quantum Materials Database"}, "ground_state": {"method": "r²SCAN", "program": "our DFT code", "energy_above_hull_meV_per_atom": 38, "magnetic_order": "none"}, "notes_on_the_results": {"notes": ["Within 1.5 eV of the Fermi level the density of states, per eV and atom and averaged over about 0.1 eV, is highest (1.60) at −0.55 eV. It stays above half of that from −1.18 to −0.03 eV. Within 1.5 eV of the Fermi level it is lowest (0.44) at +0.70 eV."]}, "run_times": {"this_property": ["Our DFT code, r²SCAN single point with density of states (6 atoms, 8×8×8 k-mesh, 3,150-point k-mesh for the density of states): 33 s on 16 vCPUs (Intel Xeon)."]}}